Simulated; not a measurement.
{"formula": "AlCl3", "space_group": "C2/m", "property": "relaxed structure and ground state", "method": {"name": "r²SCANh", "program": "dft", "in_general": "The crystal is relaxed with density functional theory in a plane-wave PAW code, using r²SCANh, a hybrid of r²SCAN with a tenth of exact exchange, with spin. DFT starts from a learned potential's guess (PET-MAD or PET-OMat) where that lies near the starting structure, and from the starting structure too where the guess goes far. A few collinear magnetic orders are tried wherever a moment survives, and the relaxation keeps the starting symmetry unless such an order lowers it. All this is at 0 K, for perfectly ordered crystals, without zero-point energy, spin–orbit coupling, a Hubbard U or long-range dispersion forces. Here r²SCAN relaxes each crystal first and searches its magnetic orders. r²SCANh then relaxes it again on a coarser k-mesh, and its energy is corrected to the usual mesh by the change that r²SCAN shows between the two. That leaves an error of about 2 meV per atom in an insulator, and up to 20 in a metal. Where both functionals give a crystal no moments and a gap of over 0.15 eV, and r²SCAN shows that the coarser mesh displaces its structure, that is corrected in the same way."}, "values": {"volume_Å3_per_atom": 23.3, "density_g_per_cm3": 2.38, "formation_energy_eV_per_atom": -1.797, "band_gap_eV": 6.78, "least_direct_gap_eV": 6.84, "magnetic_order": "none"}, "structure": {"cell": {"a": 5.954, "b": 10.308, "c": 6.372, "beta": 107.55}, "sites": [["Al", "4g", 0, 0.1666, 0], ["Cl", "4i", 0.2097, 0, 0.2184], ["Cl", "8j", 0.2498, 0.18, 0.7825]], "relaxed_in": "r²SCANh", "starting_structure": "a measured one from the Crystallography Open Database", "before_relaxation": {"space_group": "C2/m", "cell": {"a": 5.914, "b": 10.234, "c": 6.148, "beta": 108.25}, "sites": [["Al", "4g", 0, 0.1662, 0], ["Cl", "4i", 0.2147, 0, 0.2263], ["Cl", "8j", 0.2482, 0.1787, 0.7752]]}}, "measured": ["Measured at an unlisted temperature: a = 5.914 Å, b = 10.234 Å, c = 6.148 Å and β = 108.25° (Zhurnal Neorganicheskoi Khimii 37, 266, 1992; COD 1535669). The relaxed volume is 5.5% larger. In the measured cell, the relaxed fractional coordinates put every atom within 0.05 Å of its measured place."], "notes_on_the_results": {"notes": ["Relaxed AlCl₃: space group C2/m, 8 atoms in the primitive cell, 23.30 Å³ per atom, 2.38 g/cm³", "Neighbours: Al has 6 Cl at 2.32 Å [AlCl₆ octahedron, angles 85 to 94°]. Cl1 has 2 Al at 2.32 Å (95° apart). Cl2 has 2 Al at 2.32 Å (95° apart). The shortest Al–Al distance is 3.43 Å.", "The strongest bonds, judged by their lengths, form layers, and the shortest contact between those is Cl–Cl at 3.88 Å.", "Formation energy: −1.797 eV per atom, from fcc Al (space group Fm-3m) and Cl₂ molecules.", "Magnetism: no moments.", "r²SCAN had relaxed the crystal to 23.37 Å³ per atom.", "Band gap (r²SCANh): 6.78 eV, indirect, from the zone-boundary point k = (0, 1, 0) to the zone-boundary point k = (0.5, 0.5, −0.5). The least direct gap is 6.84 eV, at the zone-boundary point k = (0, 1, 0). On this structure r²SCAN's gap is 6.00 eV, and its least direct gap is 6.05 eV. Here k is in the reciprocal axes of the conventional cell."]}, "run_times": {"this_calculation": ["r²SCAN single point, 3 runs (8 atoms): from 3 s (3×3×3 k-mesh) to 6 s (192 k-points) on 4 vCPUs (AMD EPYC), summing to 14 s.", "r²SCAN relaxation (8 atoms, 60 k-points, 8 steps): 8 s on 4 vCPUs (AMD EPYC).", "r²SCAN relaxation (8 atoms, 192 k-points, 2 steps): 7 s on 16 vCPUs (AMD EPYC).", "r²SCANh relaxation (8 atoms, 3×3×3 k-mesh, 4 steps): 19 s on 16 vCPUs (Intel Xeon).", "r²SCAN single point with band energies, 3 runs (8 atoms, 60 k-points): from 4 s (bands at 41 k-points) to 7 s (bands at 118 k-points) on 4 vCPUs (AMD EPYC), summing to 15 s.", "r²SCANh single point with band energies (8 atoms, 30 k-points, bands at 6 k-points): 11 s on 16 vCPUs (Intel Xeon).", "Together these used 12 vCPU-minutes."]}}